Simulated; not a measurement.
{"film": "Ru", "face": "Ru(0001)", "precursor": "Ru(CH2CHCH2)2(cod)", "co_reactants": ["O2", "H2"], "abbreviations": {"cod": "1,5-cyclooctadiene, C8H12"}, "about": "A calculated cycle of thermal atomic layer deposition (ALD), in growth on one face of the film itself, so it says nothing of nucleation on another material. Its values are calculated, and use a measurement only where they say so. The precursor and the process may never have been tried, and volatility wasn't calculated. * marks an adsorbed species, (g) a gas and (s) a solid. Formulas show which atoms are joined, and no multiple bonds.", "caveat": "In rev-vdW-DF2's tests of this slab with Cl, CO and an adatom, a finer k-mesh than the energies' moved an energy of adsorption by up to 0.01 eV (0.5%), a wider cell (where the site was the same) by 0.01 eV (0.6%), and more held layers by 0.07 eV (3.3%), where the percentages are of those energies' mean size.", "series": ["Thermal ALD on Ru(0001) with O2 and then H2, in which the metal's precursor changes", "Thermal ALD on Ru(0001) from Ru(CH2CHCH2)2(cod), in which the co-reactant changes", "Thermal ALD from Ru(CH2CHCH2)2(cod) and O2 and then H2, in which the film or its face changes"], "conditions": "Ru(CH2CHCH2)2(cod) at 10 Pa for 2 s, then O2 at 100 Pa for 10 s, then H2 at 100 Pa for 10 s, each followed by 5 s in vacuum.", "method": {"slab": "The slab was cut from the crystal at rev-vdW-DF2's lattice (a = 2.711, c = 4.276 Å), and is 6.4 Å thick, with its lowest 50% of atoms held.", "dft": "Plane-wave PAW DFT in our DFT code. Each adsorbed fragment and each step was calculated alone on a slab about 11 to 14 Å wide. Learned potentials proposed poses and paths, and rev-vdW-DF2 gave the structures and the adsorbates' harmonic vibrations. r²SCAN+rVV10, optB88-vdW and RPBE are single points on those. optB88-vdW is close kin to rev-vdW-DF2, so their agreement shows little. RPBE has no dispersion, and can leave a molecule unbound on those structures, which acts as a false barrier to its landing, so its kinetics means little for bulky precursors.", "network": "The steps were listed by rule: the loss of each ligand, the scissions of small fragments, chosen transfers of H and of ligands, and the ways to volatile products. A step outside that list may be faster. A metal complex or silane that any of our cycles doses is taken only in the pose in which it lands, even where a step makes it on the face. Some have a form that is lower by 0.2 to about 2 eV, so such a step can be far too slow. A larger ligand breaks down only by the one or two routes that a rough search with the learned potential PET-MAD found easiest, and takes H in one order. That choice matters: for one Ru precursor, adding other cycles' carbon fragments cut the growth 7 to 600 times, and the precursor's own deposition thousands of times.", "rates": "Harmonic transition-state theory, on the adsorbates' own modes less a saddle's lowest, with those under 50 cm⁻¹ raised to that, and ideal gases with their full entropy. There's no tunnelling, and equivalent paths count once. Diffusion and a molecule's landing in its adsorbed state are assumed to have no barrier. An atom joins or leaves a solid, with no barrier, as a bare adatom. On a flat face a lone one usually lies well above the solid, so the last ligand may leave more easily at a real step or island. A metal atom can also do so with one of the face's O, as at a kink, and in a further run with one halogen. Either can give etching, which may or may not be real. Where DFT's layers of a compound film's own elements, or of Al or Zn, gather into islands, atoms also pass straight between those and the solids, which can speed etching as well as growth, though a step's values are a lone adatom's. Other atoms first have to leave theirs.", "simulation": "Our own mean-field rate equations, with 15 sites a nm² and nothing fitted to measurements, ran from the clean face for up to 100 cycles. Residues can go on building up for thousands, so even a growth that isn't marked as still changing may later fall, or stop. By-products never return, one with a metal, Si or B but no C or H leaves no faster than its vapour pressure in that functional allows (where it isn't also a reactant, and the calculated solids and 100 Pa of O2 can make it up; RPBE's is often many powers of ten above the others', and can give false etching), and the face keeps its structure. In a cycle, residues stay on top and block the face, and a solid that their chemical potentials favour is only noted. The precursor was also run by itself, on the steps that all its cycles on this face share, and once more with its metal's carbides, nitrides, oxides and phosphides free to grow and one atomic layer of the film within reach. Any carbon of its own can also become graphite, with no barrier, in a third such run, and in no other. In those three its own O, and its N except on a nitride, are crowded as its other fragments are. No other solid has a surface of its own, so the model can miss the growth of an oxide that ends a real window. The cycles ended sooner only where they repeated exactly, or were very slow to integrate. Any others are marked as still changing if their deposit varied by over 5% plus 0.005 atoms a nm² in the last 30, unless they swing. A swing's mean can depend on the time steps. Bare foreign adatoms that are under 1e-20 a site name no solid, unless the face also holds islands of them, or bare carbon chains.", "crowding": "A fragment's binding weakens as in DFT's layers of it, or of one with the same two or more atoms other than H, and steeply beyond the densest, which a small cell can make too sharp for a large ligand. Any other, and NH3, is raised by the layer's spreading pressure times its van der Waals footprint, and if it's volatile by at most its binding. Any attraction in DFT's layers is left out, unless single atoms gather into islands. A gas with a calculated vapour pressure counts as volatile above 1e-4 Pa, a sharp switch that can itself start or stop the growth. Only this cycle's own layers lend their curves, so another cycle on this face may crowd the same fragment differently. A molecule that may lie on top of the layer takes almost no room, so one that evaporates slowly can pile up past a layer. A metal complex's saddle is raised as its reactants are, and any other by the mean of its two sides. There are no hydrogen bonds between unlike species, so NH3 and H2O are hindered too much. In 5678 of our rev-vdW-DF2 calculations of a fragment or a saddle in a layer of another, made after this rule was chosen, the mean rise was 0.52 eV, and 0.80 eV by this rule, whose mean error was 0.50 eV (77% of the rises' mean size). 40% of those layers were of O, CO, Cl or F, and 75% on pure metals. A full layer can jam, since a step's products need their whole size in it, which can give a false lack of growth. Growth can be very sensitive to those sizes: making one residue 7% smaller cut one cycle's a hundredfold, and giving fragments that differ only in H their own sizes, in place of one, moved some onsets by over 200 K, in several functionals alike. The model also assumes that H crowds only H, that bare metal atoms crowd only each other, that a co-reactant's own O, N, halogen, Si, B, Al or Zn species crowd only each other (but for O beside a halide or oxide precursor), and that all the rest crowd each other. In DFT's layers those groups do crowd each other. The assumption stands in for a real layer's defects and for reactions on top of it, so the groups' amounts can add up to more than a real face holds. One further run has a single group. Where a layer was calculated in two cells, and its lone fragment binds more strongly in the wider one than in the narrower, that gain is left out, as is any smaller repulsion."}, "checks_against_measurements": ["This model missed our pass mark against published processes (70% of each outcome right, and temperatures within 50 K, better than guessing their median and 75% in order). So did an earlier version, whose cases guided its changes. It ran at its own doses, on flat faces, and is fitted to no case, but wasn't built blind to any. Growth counted, self-limited or not, at any temperature that the paper tried, unless one foreign solid stayed favoured. The figures are rev-vdW-DF2's. Its new cases are too few for a pass. Of 6 processes that grew the metal, it grew it in 3, but all of those are just old cases with one more dose. In 6 that grew an oxide or a nitride, it grew no metal, but nothing else either. For 7 precursors, its temperatures of decomposition were a mean 219 K from the published ones (42% of the absolute temperature; +162 K with its sign), or 120 K (23%; +40 K) if their carbon can become graphite, against 85 K for guessing their median. Many of the published ones are only upper bounds, and one is disputed. On the old cases, which are no test of the changes, it grew the metal in 19 of the 24 that did (RPBE in 4, and rev-vdW-DF2 in 2 if every adsorbate crowds every other), and wrongly in 3 of the 11 that didn't. It was off by 78 K (16%; +58 K) in 18 lowest reported temperatures of growth, against 47 K for guessing, and by 267 K (50%; +255 K) in 8 of decomposition, or 126 K (24%; +37 K) with graphite, against 86 K. Temperatures outside 50 to 650 °C count as those ends, and without graphite 9 of the 15 precursors didn't decompose below 650 °C. Most of the processes that grew the metal burn the ligands of Ru, Rh or Ir, and none confirms the model's growth from a chloride, or of a silicide or an aluminide.", "Against the tabulated enthalpies of 26 whole reactions of 12 precursors (halides, carbonyls and RuO₄), for each molecule of precursor, the mean absolute error was 1.57 eV (47% of the mean size) in rev-vdW-DF2, 1.59 (47%) in r²SCAN+rVV10, 1.94 (57%) in optB88-vdW and 1.76 (52%) in RPBE. Every one was too far uphill in every method, so the methods' spread doesn't show this error. VASP repeated three of them in all but RPBE, and was a further 0.05 to 0.36 eV uphill (2% to 13% of the error). In rev-vdW-DF2, 93 differences between them of over 0.3 eV (5.1 on average) were 15% off, and 95% had the right sign. So rev-vdW-DF2 missed our pass mark (0.5 eV and 15%). For 3 that burn two precursors' ligands, the mean absolute error was 5.53 eV (8.9% of the mean size) in rev-vdW-DF2, 4.46 (7.1%) in r²SCAN+rVV10, 5.67 (9.1%) in optB88-vdW and 4.88 (7.8%) in RPBE. So rev-vdW-DF2 missed our pass mark (the same).", "Against 15 barriers of small molecules on Ru, Rh, Ir and NiAl, derived from measurements (three are those of functionals that match molecular beams, one of them RPBE), the mean absolute error was 0.41 eV (46% of the mean size) in rev-vdW-DF2, 0.50 (55%) in r²SCAN+rVV10, 0.35 (39%) in optB88-vdW and 0.16 (18%) in RPBE. On average rev-vdW-DF2 put the 7 from the gas 0.56 eV (77%) too low, the 5 splittings on the surface 0.29 eV (31%) too low and the 3 recombinations 0.28 eV (22%) too high. In rev-vdW-DF2, 29 differences between them of over 0.2 eV (0.87 on average) were 58% off, and 86% had the right sign. So rev-vdW-DF2 missed our pass mark (0.2 eV and 25%, with differences under 50% off and 85% right in sign). RPBE met it. Trends between faces are barely tested. No measured case had a halogen, a precursor or a large ligand, or was on Mo or a silicide.", "Against 9 binding energies of H, O and small molecules on Ru, Rh and Ir, derived from measurements, the mean absolute error was 0.33 eV (29% of the mean size) in rev-vdW-DF2, 0.49 (43%) in r²SCAN+rVV10, 0.33 (29%) in optB88-vdW and 0.29 (25%) in RPBE. In rev-vdW-DF2, all of them were too strong. RPBE's error is mostly that of NH₃ and two alkanes, which it binds too weakly or not at all. In rev-vdW-DF2, 7 differences between them of over 0.2 eV (0.61 on average) were 25% off, and 100% had the right sign. So rev-vdW-DF2 missed our pass mark (0.2 eV and 25%, with differences under 50% off and 85% right in sign). Trends between faces are barely tested. No measured case had a halogen, a precursor or a large ligand, or was on Mo or a compound."], "this_network": {"fragments": 116, "steps": {"with a saddle": 212, "with no saddle on their lowest proposed path": 3, "with an estimated top": 6}, "layers": 12}, "how_steps_are_given": "Each functional's list is the reaction energy and the barrier (electronic, in eV), and log10 of the rate constant per second at 200, 300 and 400 °C. All are for the bare face, and count from reactants that lie apart, so crowding changes them. A rate is the constant times each reactant's coverage, and a landing's is for one site at its dose's pressure. The bonds and the prefactor are rev-vdW-DF2's, and the prefactor goes with the electronic barrier at 300 °C. The lists of fastest steps rank only scissions, chosen transfers and desorption, and not additions or most other reverse steps, which may be faster.", "cycle": {"simulation": "rev-vdW-DF2's at 300 °C", "outcome": "self-limited growth", "its last cycle's balance for each Ru atom, to two figures, without traces but with side reactions, which an endless supply of gas can make huge": "Ru(CH2CHCH2)2(cod)(g) + 19 O2(g) → Ru(s) + 14 CO2(g) + 0.97 H2(g) + 10 H2O(g)", "route": "One closed route along that cycle's net flows, for one unit of Ru. Others run beside it, so its net reaction needn't be the balance. On balance this route takes up no H2.", "net": {"reaction": "Ru(CH2CHCH2)2(cod)(g) + 39/2 O2(g) → Ru(s) + 14 CO2(g) + 11 H2O(g)", "electronic energy, and free energy at 200, 300 and 400 °C with each gas at 1 bar, in eV": {"rev-vdW-DF2": [-81.42, -84.08, -84.73, -85.38], "r²SCAN+rVV10": [-80.57, -83.24, -83.88, -84.54], "optB88-vdW": [-81.3, -83.97, -84.61, -85.27], "RPBE": [-80.93, -83.6, -84.24, -84.89]}, "agreement": "The functionals agree on the sign at 300 °C, where they differ by up to 0.85 eV, or 1% of its mean size.", "by_other_methods": {"about": "Enthalpy at 298 K, partly from measurement. The gases and the solid's free atoms are in each method, in Gaussians, with rev-vdW-DF2's vibrations. The atoms condense by their elements' measured enthalpies of sublimation (CRC Handbook, 2000), and a compound forms from its elements in rev-vdW-DF2. It has no spin–orbit coupling, whose lowering of a heavy atom would put deposition further downhill. No rate or simulation uses it. Against the tabulated enthalpies of 12 reductions of gaseous halides and oxides by H₂, the mean absolute error was 0.46 eV (20% of the mean size) in ωB97M-V, 0.55 (23%) in ωB97M(2) and 0.35 (15%) in CCSD(T). So ωB97M-V missed our pass mark (0.5 eV and 15%). On the 26 reactions by which the slabs' methods were checked, the mean absolute error was 0.72 eV (21% of the mean size) in ωB97M-V, 0.85 (25%) in ωB97M(2) and 0.32 (9.4%) in CCSD(T). On the 3 that burn ligands, the mean absolute error was 1.68 eV (2.7% of the mean size) in ωB97M-V, 1.68 (2.7%) in ωB97M(2) and 0.32 (2.1%) in CCSD(T) (on the 1 that gave a value). No scored case had Rh or Ir.", "enthalpy_at_25_°C_eV": {"CCSD(T)": -86.42, "ωB97M-V": -85.37, "ωB97M(2)": -84.87}}}, "doses": [{"dose": "Ru(CH2CHCH2)2(cod)", "sum": "Ru(CH2CHCH2)2(cod)(g) → Ru(s) + 7/2 CCHCHC* + 15/2 H2(g)", "steps": [{"step": "Ru(CH2CHCH2)2(cod)(g) → Ru(CH2CHCH2)2(cod)*", "rev-vdW-DF2": [-1.47, 0.0, 3.7, 3.6, 3.6], "r²SCAN+rVV10": [-1.88, 0.0, 3.7, 3.6, 3.6], "optB88-vdW": [-1.45, 0.0, 3.7, 3.6, 3.6], "RPBE": [0.48, 0.48, -5.5, -4.6, -4.0]}, {"step": "Ru(CH2CHCH2)2(cod)* → Ru(CH2CHCH2)(CH2CCH2)(cod)* + H*", "times": "1/2", "rev-vdW-DF2": [-2.12, 0.35, 11.9, 12.1, 12.3], "r²SCAN+rVV10": [-2.43, 0.32, 12.2, 12.4, 12.5], "optB88-vdW": [-1.65, 0.52, 10.1, 10.6, 11.0], "RPBE": [-0.76, 1.12, 3.8, 5.4, 6.5], "bonds_at_the_saddle": "C–H 1.38 Å", "log10_prefactor": 15.2}, {"step": "Ru(CH2CHCH2)2(cod)* → Ru(CH2CHCH2)(CH2CHCH)(cod)* + H*", "times": "1/2", "rev-vdW-DF2": [-2.58, 0.21, 11.8, 12.0, 12.2], "r²SCAN+rVV10": [-2.92, 0.23, 11.6, 11.8, 12.0], "optB88-vdW": [-2.2, 0.25, 11.3, 11.6, 11.8], "RPBE": [-1.27, 0.24, 11.5, 11.7, 11.9], "bonds_at_the_saddle": "C–H 1.54 Å", "log10_prefactor": 13.8}, {"step": "Ru(CH2CHCH2)(CH2CCH2)(cod)* → Ru(CH2CHCH2)(cod)* + CH2CCH2*", "times": "1/2", "rev-vdW-DF2": [-0.38, 0.45, 7.4, 8.4, 9.1], "r²SCAN+rVV10": [-0.39, 0.52, 6.7, 7.8, 8.6], "optB88-vdW": [-0.46, 0.32, 8.9, 9.6, 10.1], "RPBE": [-0.69, 0.3, 9.0, 9.7, 10.2], "bonds_at_the_saddle": "Ru–C 3.10 Å", "log10_prefactor": 12.4}, {"step": "Ru(CH2CHCH2)(CH2CHCH)(cod)* → Ru(CH2CHCH2)(cod)* + CH2CHCH*", "times": "1/2", "rev-vdW-DF2": [-0.14, 0.71, 6.0, 7.4, 8.3], "r²SCAN+rVV10": [-0.21, 0.73, 5.7, 7.2, 8.2], "optB88-vdW": [-0.05, 0.67, 6.4, 7.7, 8.6], "RPBE": [-0.31, 0.48, 8.5, 9.4, 10.1], "bonds_at_the_saddle": "Ru–C 2.96 Å", "log10_prefactor": 13.6}, {"step": "Ru(CH2CHCH2)(cod)* → Ru(cod)* + CH2CHCH2*", "rev-vdW-DF2": [-0.22, 0.23, 11.2, 11.7, 12.0], "r²SCAN+rVV10": [-0.25, 0.27, 10.8, 11.3, 11.7], "optB88-vdW": [-0.23, 0.16, 12.0, 12.3, 12.5], "RPBE": [-0.41, 0.08, 12.8, 13.0, 13.1], "bonds_at_the_saddle": "Ru–C 3.07 Å", "log10_prefactor": 13.7}, {"step": "Ru(cod)* → Ru(cyclo[CCH2CH2CHCHCH2CH2CH])* + H*", "rev-vdW-DF2": [-0.49, 0.21, 11.7, 11.9, 12.0], "r²SCAN+rVV10": [-0.56, 0.21, 11.7, 11.9, 12.0], "optB88-vdW": [-0.36, 0.32, 10.6, 11.0, 11.2], "RPBE": [-0.09, 0.35, 10.3, 10.7, 11.0], "bonds_at_the_saddle": "C–H 1.53 Å", "log10_prefactor": 13.7}, {"step": "Ru(cyclo[CCH2CH2CHCHCH2CH2CH])* → Ru* + cyclo[CCH2CH2CHCHCH2CH2CH]*", "note": "Its top isn't a converged saddle, but is held where a learned potential's was.", "rev-vdW-DF2": [-0.08, 1.02, 2.7, 4.5, 5.8], "r²SCAN+rVV10": [-0.18, 1.01, 2.8, 4.5, 5.8], "optB88-vdW": [0.08, 1.02, 2.7, 4.5, 5.8], "RPBE": [0.38, 1.38, -1.1, 1.3, 3.1], "log10_prefactor": 13.4}, {"step": "cyclo[CCH2CH2CHCHCH2CH2CH]* → cyclo[CCCH2CH2CHCHCH2CH2]* + H*", "rev-vdW-DF2": [-0.56, 0.07, 13.0, 13.1, 13.1], "r²SCAN+rVV10": [-0.59, 0.08, 13.0, 13.1, 13.1], "optB88-vdW": [-0.55, 0.08, 13.0, 13.1, 13.1], "RPBE": [-0.55, 0.06, 13.0, 13.1, 13.1], "bonds_at_the_saddle": "C–H 1.49 Å", "log10_prefactor": 13.7}, {"step": "cyclo[CCCH2CH2CHCHCH2CH2]* → cyclo[CCCH2CH2CHCHCH2CH]* + H*", "rev-vdW-DF2": [-0.34, 0.29, 11.2, 11.5, 11.8], "r²SCAN+rVV10": [-0.36, 0.3, 11.1, 11.4, 11.7], "optB88-vdW": [-0.2, 0.44, 9.6, 10.2, 10.7], "RPBE": [-0.14, 0.49, 9.1, 9.8, 10.3], "bonds_at_the_saddle": "C–H 1.57 Å", "log10_prefactor": 14.1}, {"step": "cyclo[CCCH2CH2CHCHCH2CH]* → cyclo[CCCH2CH2CCHCH2CH]* + H*", "rev-vdW-DF2": [-0.15, 0.31, 11.0, 11.4, 11.7], "r²SCAN+rVV10": [-0.15, 0.32, 10.8, 11.3, 11.6], "optB88-vdW": [-0.11, 0.34, 10.6, 11.1, 11.4], "RPBE": [-0.08, 0.37, 10.3, 10.9, 11.2], "bonds_at_the_saddle": "C–H 1.64 Å", "log10_prefactor": 14.1}, {"step": "cyclo[CCCH2CH2CCHCH2CH]* → cyclo[CCCH2CH2CCCH2CH]* + H*", "rev-vdW-DF2": [-0.38, 0.26, 11.3, 11.7, 11.9], "r²SCAN+rVV10": [-0.47, 0.22, 11.8, 12.1, 12.3], "optB88-vdW": [-0.32, 0.32, 10.7, 11.2, 11.5], "RPBE": [-0.32, 0.32, 10.8, 11.2, 11.5], "bonds_at_the_saddle": "C–H 1.50 Å", "log10_prefactor": 14.0}, {"step": "cyclo[CCCH2CH2CCCH2CH]* → CCH2CH2CCCH2CHC*", "rev-vdW-DF2": [-0.95, 0.44, 8.4, 9.2, 9.7], "r²SCAN+rVV10": [-1.05, 0.43, 8.5, 9.3, 9.8], "optB88-vdW": [-0.97, 0.46, 8.2, 9.0, 9.6], "RPBE": [-1.09, 0.41, 8.7, 9.4, 9.9], "bonds_at_the_saddle": "C–C 1.92 Å", "log10_prefactor": 13.0}, {"step": "CCH2CH2CCCH2CHC* → CCH2CH2CCCHCHC* + H*", "rev-vdW-DF2": [-0.16, 0.68, 7.8, 8.8, 9.5], "r²SCAN+rVV10": [-0.22, 0.69, 7.8, 8.8, 9.5], "optB88-vdW": [-0.06, 0.84, 6.2, 7.4, 8.4], "RPBE": [-0.02, 0.82, 6.4, 7.6, 8.5], "bonds_at_the_saddle": "C–H 1.55 Å", "log10_prefactor": 14.8}, {"step": "CCH2CH2CCCHCHC* → CCHCH2CCCHCHC* + H*", "rev-vdW-DF2": [-0.14, 0.5, 8.7, 9.5, 10.0], "r²SCAN+rVV10": [-0.2, 0.46, 9.1, 9.8, 10.3], "optB88-vdW": [-0.07, 0.58, 7.8, 8.8, 9.4], "RPBE": [0.02, 0.67, 6.9, 8.0, 8.7], "bonds_at_the_saddle": "C–H 1.56 Å", "log10_prefactor": 13.9}, {"step": "CCHCH2CCCHCHC* → CCH2CHC* + CCHCHC*", "rev-vdW-DF2": [-0.5, 0.86, 4.6, 6.2, 7.2], "r²SCAN+rVV10": [-0.59, 0.9, 4.2, 5.8, 6.9], "optB88-vdW": [-0.45, 0.92, 4.1, 5.7, 6.8], "RPBE": [-0.54, 0.88, 4.4, 6.0, 7.0], "bonds_at_the_saddle": "C–C 1.90 Å", "log10_prefactor": 13.7}, {"step": "CCH2CHC* → CCHCHC* + H*", "rev-vdW-DF2": [-0.41, 0.36, 10.3, 10.8, 11.1], "r²SCAN+rVV10": [-0.47, 0.34, 10.6, 11.0, 11.3], "optB88-vdW": [-0.33, 0.46, 9.3, 9.9, 10.4], "RPBE": [-0.29, 0.48, 9.1, 9.8, 10.3], "bonds_at_the_saddle": "C–H 1.50 Å", "log10_prefactor": 14.0}, {"step": "CH2CHCH2* → CH2CHCH* + H*", "rev-vdW-DF2": [-0.32, 0.31, 10.7, 11.1, 11.4], "r²SCAN+rVV10": [-0.4, 0.27, 11.1, 11.4, 11.7], "optB88-vdW": [-0.25, 0.38, 10.0, 10.5, 10.9], "RPBE": [-0.26, 0.36, 10.2, 10.7, 11.0], "bonds_at_the_saddle": "C–H 1.56 Å", "log10_prefactor": 13.8}, {"step": "CH2CCH2* → CH2CCH* + H*", "times": "1/2", "rev-vdW-DF2": [-0.5, 0.41, 9.6, 10.2, 10.7], "r²SCAN+rVV10": [-0.56, 0.44, 9.4, 10.0, 10.5], "optB88-vdW": [-0.38, 0.46, 9.1, 9.8, 10.3], "RPBE": [-0.44, 0.44, 9.3, 10.0, 10.4], "bonds_at_the_saddle": "C–H 1.62 Å", "log10_prefactor": 13.8}, {"step": "CH2CHCH* → CH2CHC* + H*", "times": "3/2", "rev-vdW-DF2": [-0.35, 0.23, 11.4, 11.7, 11.9], "r²SCAN+rVV10": [-0.4, 0.23, 11.4, 11.7, 12.0], "optB88-vdW": [-0.33, 0.25, 11.2, 11.5, 11.8], "RPBE": [-0.34, 0.23, 11.4, 11.7, 11.9], "bonds_at_the_saddle": "C–H 1.57 Å", "log10_prefactor": 13.8}, {"step": "CH2CCH* → CH2C* + CH*", "times": "1/2", "rev-vdW-DF2": [-0.5, 0.78, 4.8, 6.2, 7.2], "r²SCAN+rVV10": [-0.6, 0.8, 4.5, 6.0, 7.0], "optB88-vdW": [-0.54, 0.76, 5.0, 6.4, 7.4], "RPBE": [-0.48, 0.77, 4.9, 6.3, 7.3], "bonds_at_the_saddle": "C–C 2.04 Å", "log10_prefactor": 13.1}, {"step": "CH2CHC* → CHCHC* + H*", "times": "3/2", "rev-vdW-DF2": [-0.23, 0.33, 10.7, 11.1, 11.4], "r²SCAN+rVV10": [-0.26, 0.33, 10.7, 11.1, 11.4], "optB88-vdW": [-0.18, 0.38, 10.1, 10.7, 11.0], "RPBE": [-0.17, 0.38, 10.1, 10.7, 11.1], "bonds_at_the_saddle": "C–H 1.59 Å", "log10_prefactor": 14.0}, {"step": "CH2C* → CHC* + H*", "times": "1/2", "rev-vdW-DF2": [-0.1, 0.81, 6.2, 7.5, 8.4], "r²SCAN+rVV10": [-0.18, 0.77, 6.6, 7.8, 8.7], "optB88-vdW": [0.03, 0.94, 4.8, 6.3, 7.4], "RPBE": [0.05, 0.93, 4.9, 6.4, 7.4], "bonds_at_the_saddle": "C–H 1.48 Å", "log10_prefactor": 14.6}, {"step": "Ru* → Ru(s)", "reaction_energy_eV": {"rev-vdW-DF2": -1.34, "r²SCAN+rVV10": -1.37, "optB88-vdW": -1.26, "RPBE": -1.24}}, {"step": "CHC* + H* → C2H2*", "times": "1/2", "rev-vdW-DF2": [0.07, 0.75, 5.4, 6.8, 7.8], "r²SCAN+rVV10": [0.15, 0.8, 4.9, 6.4, 7.5], "optB88-vdW": [0.02, 0.75, 5.4, 6.9, 7.8], "RPBE": [0.01, 0.74, 5.5, 6.9, 7.9], "bonds_at_the_saddle": "C–H 1.59 Å", "log10_prefactor": 13.4}, {"step": "C2H2* → 2 CH*", "times": "1/2", "rev-vdW-DF2": [-0.42, 0.8, 4.8, 6.2, 7.2], "r²SCAN+rVV10": [-0.53, 0.82, 4.5, 6.0, 7.0], "optB88-vdW": [-0.45, 0.78, 5.0, 6.3, 7.3], "RPBE": [-0.38, 0.79, 4.9, 6.3, 7.3], "bonds_at_the_saddle": "C–C 2.09 Å", "log10_prefactor": 13.2}, {"step": "CH* → C* + H*", "times": "3/2", "rev-vdW-DF2": [0.05, 0.84, 5.2, 6.6, 7.6], "r²SCAN+rVV10": [-0.04, 0.82, 5.4, 6.8, 7.8], "optB88-vdW": [0.11, 0.9, 4.6, 6.1, 7.2], "RPBE": [0.12, 0.9, 4.7, 6.2, 7.2], "bonds_at_the_saddle": "C–H 1.62 Å", "log10_prefactor": 14.1}, {"step": "CHCHC* + C* → CCHCHC*", "times": "3/2", "rev-vdW-DF2": [-0.28, 1.02, 2.0, 3.9, 5.3], "r²SCAN+rVV10": [-0.14, 1.16, 0.5, 2.7, 4.2], "optB88-vdW": [-0.3, 1.04, 1.8, 3.8, 5.1], "RPBE": [-0.34, 1.01, 2.1, 4.0, 5.4], "bonds_at_the_saddle": "C–C 2.00 Å", "log10_prefactor": 12.9}, {"step": "2 H* → H2*, with no saddle by assumption", "times": "15/2", "note": "Many starts of H2* fell apart as they relaxed on the learned potential PET-MAD, so the simulation lets it split and rejoin with no saddle, beside any path that has one. DFT didn't test that.", "reaction_energy_eV": {"rev-vdW-DF2": 0.71, "r²SCAN+rVV10": 0.77, "optB88-vdW": 0.67, "RPBE": 0.66}}, {"step": "H2* → H2(g)", "times": "15/2", "rev-vdW-DF2": [0.52, 0.52, 9.1, 9.9, 10.5], "r²SCAN+rVV10": [0.69, 0.69, 7.3, 8.5, 9.3], "optB88-vdW": [0.44, 0.44, 9.9, 10.6, 11.1], "RPBE": [0.28, 0.28, 11.6, 12.0, 12.3], "log10_prefactor": 14.5}]}, {"dose": "O2", "sum": "7/2 CCHCHC* + 39/2 O2(g) → 14 CO2(g) + 7/2 H2(g) + 11 O*", "steps": [{"step": "CCHCHC* → CHCHC* + C*", "times": "7/2", "rev-vdW-DF2": [0.28, 1.3, -0.4, 1.9, 3.6], "r²SCAN+rVV10": [0.14, 1.3, -0.4, 2.0, 3.6], "optB88-vdW": [0.3, 1.33, -0.7, 1.7, 3.4], "RPBE": [0.34, 1.35, -1.0, 1.5, 3.2], "bonds_at_the_saddle": "C–C 2.00 Å", "log10_prefactor": 13.4}, {"step": "CHCHC* → CCHC* + H*", "times": "7/2", "rev-vdW-DF2": [0.09, 0.65, 7.6, 8.6, 9.3], "r²SCAN+rVV10": [0.06, 0.66, 7.5, 8.5, 9.2], "optB88-vdW": [0.17, 0.73, 6.7, 7.9, 8.7], "RPBE": [0.14, 0.7, 7.0, 8.1, 8.9], "bonds_at_the_saddle": "C–H 1.67 Å", "log10_prefactor": 14.3}, {"step": "CCHC* → CHC* + C*", "times": "7/2", "rev-vdW-DF2": [-0.33, 0.91, 4.3, 5.9, 7.1], "r²SCAN+rVV10": [-0.47, 0.86, 4.7, 6.3, 7.4], "optB88-vdW": [-0.3, 0.95, 3.9, 5.6, 6.8], "RPBE": [-0.27, 0.96, 3.7, 5.5, 6.7], "bonds_at_the_saddle": "C–C 1.90 Å", "log10_prefactor": 13.9}, {"step": "O2(g) → O2*", "times": "39/2", "rev-vdW-DF2": [-1.0, 0.0, 5.2, 5.1, 5.1], "r²SCAN+rVV10": [-0.82, 0.0, 5.2, 5.1, 5.1], "optB88-vdW": [-1.02, 0.0, 5.2, 5.1, 5.1], "RPBE": [-0.36, 0.0, 5.2, 5.0, 4.7]}, {"step": "O2* → 2 O*, with no saddle by assumption", "times": "39/2", "note": "Many starts of O2* fell apart as they relaxed on the learned potential PET-MAD, so the simulation lets it split and rejoin with no saddle, beside any path that has one. DFT didn't test that.", "reaction_energy_eV": {"rev-vdW-DF2": -5.12, "r²SCAN+rVV10": -5.59, "optB88-vdW": -5.11, "RPBE": -4.73}}, {"step": "CHC* + O* → CHCO*", "times": "7/2", "rev-vdW-DF2": [0.84, 2.14, -9.6, -5.6, -2.8], "r²SCAN+rVV10": [0.98, 2.37, -12.0, -7.6, -4.5], "optB88-vdW": [0.85, 2.1, -9.2, -5.3, -2.5], "RPBE": [0.65, 2.05, -8.7, -4.9, -2.2], "bonds_at_the_saddle": "C–O 1.81 Å", "log10_prefactor": 13.2}, {"step": "CHCO* → CO* + CH*", "times": "7/2", "rev-vdW-DF2": [-0.89, 0.36, 10.0, 10.6, 11.1], "r²SCAN+rVV10": [-0.95, 0.43, 9.3, 10.1, 10.6], "optB88-vdW": [-0.99, 0.34, 10.2, 10.8, 11.3], "RPBE": [-1.11, 0.26, 11.1, 11.5, 11.9], "bonds_at_the_saddle": "C–C 1.74 Å", "log10_prefactor": 13.8}, {"step": "CH* → C* + H*", "times": "7/2", "values": "as above"}, {"step": "C* + O* → CO*", "times": "21/2", "rev-vdW-DF2": [0.25, 2.28, -10.4, -6.1, -3.2], "r²SCAN+rVV10": [0.44, 2.51, -12.7, -8.1, -4.8], "optB88-vdW": [0.18, 2.3, -10.6, -6.3, -3.3], "RPBE": [-0.21, 2.21, -9.6, -5.5, -2.6], "bonds_at_the_saddle": "C–O 1.77 Å", "log10_prefactor": 13.9}, {"step": "CO* + O* → CO2*", "times": "14", "rev-vdW-DF2": [1.39, 1.67, -4.9, -1.8, 0.4], "r²SCAN+rVV10": [1.45, 1.85, -6.7, -3.3, -0.9], "optB88-vdW": [1.46, 1.68, -5.0, -1.9, 0.3], "RPBE": [1.5, 1.68, -4.9, -1.8, 0.3], "bonds_at_the_saddle": "O–C 1.69 Å", "log10_prefactor": 12.9}, {"step": "CO2* → CO2(g)", "times": "14", "rev-vdW-DF2": [0.5, 0.5, 10.9, 11.8, 12.4], "r²SCAN+rVV10": [0.74, 0.74, 8.3, 9.7, 10.6], "optB88-vdW": [0.45, 0.45, 11.4, 12.2, 12.8], "RPBE": [-0.37, 0.0, 13.0, 13.1, 13.1], "log10_prefactor": 16.2}, {"step": "2 H* → H2*, with no saddle by assumption", "times": "7/2", "values": "as above"}, {"step": "H2* → H2(g)", "times": "7/2", "values": "as above"}]}, {"dose": "H2", "sum": "11 H2(g) + 11 O* → 11 H2O(g)", "steps": [{"step": "H2(g) → H2*", "times": "11", "rev-vdW-DF2": [-0.52, 0.0, 5.8, 5.7, 5.7], "r²SCAN+rVV10": [-0.69, 0.0, 5.8, 5.7, 5.7], "optB88-vdW": [-0.44, 0.0, 5.8, 5.7, 5.7], "RPBE": [-0.28, 0.0, 5.8, 5.7, 5.7]}, {"step": "H2* → 2 H*, with no saddle by assumption", "times": "11", "note": "Many starts of H2* fell apart as they relaxed on the learned potential PET-MAD, so the simulation lets it split and rejoin with no saddle, beside any path that has one. DFT didn't test that.", "reaction_energy_eV": {"rev-vdW-DF2": -0.71, "r²SCAN+rVV10": -0.77, "optB88-vdW": -0.67, "RPBE": -0.66}}, {"step": "H* + O* → OH*", "times": "22", "rev-vdW-DF2": [0.73, 1.64, -3.7, -0.7, 1.5], "r²SCAN+rVV10": [0.81, 1.77, -5.1, -1.8, 0.5], "optB88-vdW": [0.7, 1.64, -3.7, -0.7, 1.5], "RPBE": [0.67, 1.62, -3.5, -0.5, 1.6], "bonds_at_the_saddle": "O–H 1.33 Å", "log10_prefactor": 13.8}, {"step": "2 OH* → H2O* + O*", "times": "11", "rev-vdW-DF2": [-0.2, 0.33, 9.9, 10.3, 10.6], "r²SCAN+rVV10": [-0.18, 0.43, 8.9, 9.5, 10.0], "optB88-vdW": [-0.21, 0.33, 9.9, 10.4, 10.7], "RPBE": [-0.39, 0.18, 11.5, 11.7, 11.8], "bonds_at_the_saddle": "O–H 1.30 Å, H–O 1.16 Å", "log10_prefactor": 13.3}, {"step": "H2O* → H2O(g)", "times": "11", "rev-vdW-DF2": [0.61, 0.61, 9.0, 9.9, 10.6], "r²SCAN+rVV10": [0.74, 0.74, 7.6, 8.8, 9.6], "optB88-vdW": [0.61, 0.61, 9.0, 10.0, 10.6], "RPBE": [0.17, 0.17, 13.0, 13.1, 13.1], "log10_prefactor": 15.3}]}]}, "competing_reactions": {"fastest_steps_of_each_reactant_and_ligand": {"Ru(CH2CHCH2)2(cod)*": [{"step": "Ru(CH2CHCH2)2(cod)* → Ru(CH2CHCH2)(CH2CCH2)(cod)* + H*", "values": "as above"}, {"step": "Ru(CH2CHCH2)2(cod)* → Ru(CH2CHCH2)(CH2CHCH)(cod)* + H*", "values": "as above"}, {"step": "Ru(CH2CHCH2)2(cod)* → Ru(CH2CHCH2)(cod)* + CH2CHCH2*", "note": "Its top isn't a converged saddle, but is held where a learned potential's was.", "rev-vdW-DF2": [-2.39, 0.43, 9.5, 10.2, 10.7], "r²SCAN+rVV10": [-2.73, 0.46, 9.3, 10.0, 10.5], "optB88-vdW": [-2.0, 0.44, 9.5, 10.2, 10.7], "RPBE": [-1.31, 0.44, 9.5, 10.2, 10.7], "log10_prefactor": 14.0}, {"step": "Ru(CH2CHCH2)2(cod)* → Ru(CH2CHCH2)2(cod)(g)", "rev-vdW-DF2": [1.47, 1.47, 1.4, 4.2, 6.1], "r²SCAN+rVV10": [1.88, 1.88, -3.0, 0.6, 3.0], "optB88-vdW": [1.45, 1.45, 1.6, 4.3, 6.2], "RPBE": [-0.48, 0.0, 13.0, 13.1, 13.1], "log10_prefactor": 17.1}], "O2*": [{"step": "O2* → 2 O*", "note": "Its lowest proposed path had no saddle. Any further barrier is the height of a pose on that path over the lowest one.", "rev-vdW-DF2": [-5.12, 0.0, 13.0, 13.1, 13.1], "r²SCAN+rVV10": [-5.59, 0.0, 13.0, 13.1, 13.1], "optB88-vdW": [-5.11, 0.0, 13.0, 13.1, 13.1], "RPBE": [-4.73, 0.0, 13.0, 13.1, 13.1], "log10_prefactor": 13.1}, {"step": "O2* → O2(g)", "rev-vdW-DF2": [1.0, 1.0, 5.8, 7.5, 8.7], "r²SCAN+rVV10": [0.82, 0.82, 7.7, 9.1, 10.1], "optB88-vdW": [1.02, 1.02, 5.5, 7.3, 8.5], "RPBE": [0.36, 0.36, 12.6, 13.1, 13.1], "log10_prefactor": 16.3}], "H2*": [{"step": "H2* → 2 H*", "rev-vdW-DF2": [-0.71, 0.04, 13.0, 13.1, 13.1], "r²SCAN+rVV10": [-0.77, 0.02, 13.0, 13.1, 13.1], "optB88-vdW": [-0.67, 0.05, 13.0, 13.1, 13.1], "RPBE": [-0.66, 0.04, 13.0, 13.1, 13.1], "bonds_at_the_saddle": "H–H 1.18 Å", "log10_prefactor": 13.4}, {"step": "H2* → H2(g)", "values": "as above"}], "CH2CHCH2*": [{"step": "CH2CHCH2* → CH2CHCH* + H*", "values": "as above"}, {"step": "CH2CHCH2* → CH2CCH2* + H*", "rev-vdW-DF2": [-0.11, 0.4, 9.6, 10.3, 10.7], "r²SCAN+rVV10": [-0.1, 0.45, 9.2, 9.9, 10.4], "optB88-vdW": [-0.12, 0.36, 10.1, 10.7, 11.1], "RPBE": [-0.14, 0.32, 10.5, 11.0, 11.3], "bonds_at_the_saddle": "C–H 1.62 Å", "log10_prefactor": 13.8}, {"step": "CH2CHCH2* + O* → CH2CHCH* + OH*", "rev-vdW-DF2": [0.41, 1.46, -1.2, 1.3, 3.1], "r²SCAN+rVV10": [0.41, 1.53, -2.0, 0.7, 2.5], "optB88-vdW": [0.45, 1.53, -1.9, 0.7, 2.6], "RPBE": [0.4, 1.48, -1.5, 1.1, 2.9], "bonds_at_the_saddle": "C–H 1.48 Å, H–O 1.28 Å", "log10_prefactor": 14.1}], "cod*": [{"step": "cod* → cyclo[CCH2CH2CHCHCH2CH2CH]* + H*", "rev-vdW-DF2": [-0.43, 0.15, 12.5, 12.6, 12.7], "r²SCAN+rVV10": [-0.47, 0.15, 12.5, 12.6, 12.7], "optB88-vdW": [-0.38, 0.2, 12.0, 12.2, 12.4], "RPBE": [-0.34, 0.22, 11.8, 12.0, 12.2], "bonds_at_the_saddle": "C–H 1.54 Å", "log10_prefactor": 14.0}, {"step": "cod* + O* → cyclo[CCH2CH2CHCHCH2CH2CH]* + OH*", "rev-vdW-DF2": [0.3, 1.26, 1.0, 3.1, 4.7], "r²SCAN+rVV10": [0.33, 1.35, -0.1, 2.3, 4.0], "optB88-vdW": [0.32, 1.28, 0.7, 2.9, 4.5], "RPBE": [0.33, 1.28, 0.7, 2.9, 4.5], "bonds_at_the_saddle": "C–H 1.47 Å, H–O 1.27 Å", "log10_prefactor": 14.2}, {"step": "cod* → cod(g)", "rev-vdW-DF2": [2.36, 2.36, -7.3, -2.7, 0.5], "r²SCAN+rVV10": [2.85, 2.85, -12.5, -7.0, -3.1], "optB88-vdW": [2.04, 2.04, -3.9, 0.2, 3.0], "RPBE": [0.11, 0.11, 13.0, 13.1, 13.1], "log10_prefactor": 18.1}]}, "the_precursor_alone": {"about": "One dose and purge of the precursor on the clean face at 400 °C, in rev-vdW-DF2's simulation.", "gases_given_off_less_taken_up_per_nm2": {"H2(g)": 9.4, "Ru(CH2CHCH2)2(cod)(g)": -1.2}, "left_on_each_nm2": {"CCHCHC*": 4.4}, "one_of_its_routes": "Ru(CH2CHCH2)2(cod)(g) → Ru(s) + 7/2 CCHCHC* + 15/2 H2(g)", "steps": [{"step": "Ru(CH2CHCH2)2(cod)(g) → Ru(CH2CHCH2)2(cod)*", "values": "as above"}, {"step": "Ru(CH2CHCH2)2(cod)* → Ru(CH2CHCH2)(CH2CCH2)(cod)* + H*", "times": "1/2", "values": "as above"}, {"step": "Ru(CH2CHCH2)2(cod)* → Ru(CH2CHCH2)(CH2CHCH)(cod)* + H*", "times": "1/2", "values": "as above"}, {"step": "Ru(CH2CHCH2)(CH2CCH2)(cod)* → Ru(CH2CHCH2)(cod)* + CH2CCH2*", "times": "1/2", "values": "as above"}, {"step": "Ru(CH2CHCH2)(CH2CHCH)(cod)* → Ru(CH2CHCH2)(cod)* + CH2CHCH*", "times": "1/2", "values": "as above"}, {"step": "Ru(CH2CHCH2)(cod)* → Ru(cod)* + CH2CHCH2*", "values": "as above"}, {"step": "Ru(cod)* → Ru(cyclo[CCH2CH2CHCHCH2CH2CH])* + H*", "values": "as above"}, {"step": "Ru(cyclo[CCH2CH2CHCHCH2CH2CH])* → Ru* + cyclo[CCH2CH2CHCHCH2CH2CH]*", "values": "as above"}, {"step": "cyclo[CCH2CH2CHCHCH2CH2CH]* → cyclo[CCCH2CH2CHCHCH2CH2]* + H*", "values": "as above"}, {"step": "cyclo[CCCH2CH2CHCHCH2CH2]* → cyclo[CCCH2CH2CHCHCH2CH]* + H*", "values": "as above"}, {"step": "cyclo[CCCH2CH2CHCHCH2CH]* → cyclo[CCCH2CH2CCHCH2CH]* + H*", "values": "as above"}, {"step": "cyclo[CCCH2CH2CCHCH2CH]* → cyclo[CCCH2CH2CCCH2CH]* + H*", "values": "as above"}, {"step": "cyclo[CCCH2CH2CCCH2CH]* → CCH2CH2CCCH2CHC*", "values": "as above"}, {"step": "CCH2CH2CCCH2CHC* → CCH2CH2CCCHCHC* + H*", "values": "as above"}, {"step": "CCH2CH2CCCHCHC* → CCHCH2CCCHCHC* + H*", "values": "as above"}, {"step": "CCHCH2CCCHCHC* → CCH2CHC* + CCHCHC*", "values": "as above"}, {"step": "CCH2CHC* → CCHCHC* + H*", "values": "as above"}, {"step": "CH2CHCH2* → CH2CHCH* + H*", "values": "as above"}, {"step": "CH2CCH2* → CH2CCH* + H*", "times": "1/2", "values": "as above"}, {"step": "CH2CHCH* → CH2CHC* + H*", "times": "3/2", "values": "as above"}, {"step": "CH2CCH* → CH2C* + CH*", "times": "1/2", "values": "as above"}, {"step": "CH2CHC* → CHCHC* + H*", "times": "3/2", "values": "as above"}, {"step": "CH2C* → CHC* + H*", "times": "1/2", "values": "as above"}, {"step": "CHC* → CH* + C*", "times": "1/2", "rev-vdW-DF2": [-0.3, 1.04, 2.1, 3.9, 5.3], "r²SCAN+rVV10": [-0.41, 1.07, 1.8, 3.7, 5.1], "optB88-vdW": [-0.32, 1.03, 2.2, 4.0, 5.4], "RPBE": [-0.26, 1.05, 2.0, 3.9, 5.2], "bonds_at_the_saddle": "C–C 2.12 Å", "log10_prefactor": 13.1}, {"step": "CH* → C* + H*", "values": "as above"}, {"step": "CHCHC* + C* → CCHCHC*", "times": "3/2", "values": "as above"}, {"step": "2 H* → H2*, with no saddle by assumption", "times": "15/2", "values": "as above"}, {"step": "H2* → H2(g)", "times": "15/2", "values": "as above"}, {"step": "Ru* → Ru(s)", "values": "as above"}]}, "by_thermodynamics": {"about": "Each reactant's most favourable overall reaction by itself or with the film, whatever its rate, among the calculated solids and this network's gases, by rev-vdW-DF2's free energy at 300 °C.", "Ru(CH2CHCH2)2(cod)": {"reaction": "Ru(CH2CHCH2)2(cod)(g) → Ru(s) + 17/2 C(s) + 11/2 CH4(g)", "electronic energy, and free energy at 200, 300 and 400 °C with each gas at 1 bar, in eV": {"rev-vdW-DF2": [-6.22, -9.61, -10.24, -10.86], "r²SCAN+rVV10": [-6.38, -9.77, -10.4, -11.01], "optB88-vdW": [-6.31, -9.7, -10.33, -10.94], "RPBE": [-6.24, -9.63, -10.26, -10.87]}, "agreement": "The functionals agree on the sign at 300 °C, where they differ by up to 0.16 eV, or 2% of its mean size."}, "O2": {"reaction": "Ru(s) + O2(g) → RuO2(s)", "electronic energy, and free energy at 200, 300 and 400 °C with each gas at 1 bar, in eV": {"rev-vdW-DF2": [-3.52, -2.56, -2.37, -2.18], "r²SCAN+rVV10": [-3.73, -2.77, -2.58, -2.4], "optB88-vdW": [-3.79, -2.83, -2.64, -2.45], "RPBE": [-2.5, -1.54, -1.35, -1.16]}, "agreement": "The functionals agree on the sign at 300 °C, where they differ by up to 1.29 eV, or 58% of its mean size."}, "H2": "none"}, "decomposition_in_the_gas": {"method": "Single points in Gaussian bases in our DFT code, on PBE0-D3(BJ) structures, for the single steps that a search with the learned potential OrbMol-v2 found likeliest. Saddles have transition-state theory's rates, and bonds that break without one a ceiling, from rejoining at every collision. The rates are for 10 Pa of the vapour in 100 Pa of N2, and are forward ones alone, so less is lost where the products rejoin. Surfaces, chains and routes of several steps aren't counted, and can be far faster. Against 5 measured rates of silanes' and aluminium alkyls' eliminations at high pressure, the rates were off by a mean factor of 18.1 in ωB97M-V, 19.8 in PBE0-D3(BJ) and 86.0 in r²SCAN-D4. As free-energy barriers, in ωB97M-V, 8 differences between them of over 0.2 eV (0.68 on average) were 29% off, and 100% had the right sign. So ωB97M-V missed our pass mark (tenfold, with differences under 50% off and 85% right in sign). No transition metal's rate was checked, nor the slowing at low pressure. These rates aren't in the simulation.", "Ru(CH2CHCH2)2(cod)": {"fastest_at_400_°C": "Ru(CH2CHCH2)2(cod) → Ru(CH2CHCH2)2 + cod", "doubts": ["A cyclic diene can pass its hydrogens to the metal and on to another ligand, or lose them as H2, in several steps, which the total lacks.", "Some of these results are doubtful; see the notes after them."], "log10 of a ceiling on the calculated channels' forward rate per second at 200, 300 and 400 °C": {"ωB97M-V": [-3.5, 0.9, 3.9], "PBE0-D3(BJ)": [-3.3, 1.1, 4.2], "r²SCAN-D4": [-2.5, 1.7, 4.6], "ωB97M(2)": [-7.9, -2.9, 0.6], "CCSD(T)": [-6.0, -1.3, 2.0]}, "notes_on_the_results": {"doubts": ["ωB97M-V's energy of Ru(CH2CHCH2)2(cod) → Ru(CH2CHCH2)2 + cod is 29 kJ/mol below CCSD(T)'s 273 (both electronic), so the main value is unsure.", "The energy of Ru(CH2CHCH2)2(cod) → Ru(CH2CHCH2)2 + cod by ωB97M(2) lies 37 kJ/mol outside the other functionals' 244 to 254 (all electronic). Either side may be wrong."]}}, "O2": {"fastest_at_400_°C": "O2 → 2 O", "log10 of a ceiling on the calculated channels' forward rate per second at 200, 300 and 400 °C": {"ωB97M-V": [-48.3, -38.7, -32.0], "PBE0-D3(BJ)": [-49.1, -39.4, -32.5], "r²SCAN-D4": [-51.4, -41.2, -34.1], "ωB97M(2)": [-47.9, -38.4, -31.7], "CCSD(T)": [-45.8, -36.6, -30.2]}}, "H2": {"fastest_at_400_°C": "H2 → 2 H", "log10 of a ceiling on the calculated channels' forward rate per second at 200, 300 and 400 °C": {"ωB97M-V": [-39.8, -31.6, -25.8], "PBE0-D3(BJ)": [-38.0, -30.1, -24.5], "r²SCAN-D4": [-39.4, -31.3, -25.6], "ωB97M(2)": [-39.8, -31.6, -25.8], "CCSD(T)": [-40.2, -31.9, -26.1]}}}}, "simulated_growth": {"about": "Simulated every 25 °C. Growth is the metal's atoms a nm² in the last cycle, and counts from 0.15. It's unlimited, as in chemical vapour deposition, if it's over 30 or if a dose of the precursor by itself still deposits over a quarter as much after 200 to 1,900 s of it, on the shared steps, which lack any traps or routes that this cycle's add. That deposit may then still be changing, by tenfold or more. What one reactant deposits otherwise is named at about that share, and etching is a net loss of the metal. Such rates assume an endless supply of gas. Self-limited growth needn't be saturated, since the cycle may clear the residues that stop a reactant by itself. A window is where growth is self-limited, the metal's share of the deposit is within 9 at.% of the film's, the precursor doesn't go on depositing with its residues, and no foreign solid is named. One is named only if it's favoured at the end of every dose (in unlimited growth, of the precursor's), among the elements and the incomplete set of compounds, nearly all binary, that were calculated. The face also has to hold over one atom a nm² of each of its foreign elements, even if only in whole ligands, so a solid may be favoured within a window too. Of several, the one that gains most for each of its atoms is named, though another may be more stable. Where the cycles swing, and no solid passes that test in all of them, one that passes it in over half of them is named. All four functionals put every checked deposition from a halide, a carbonyl or RuO4 too far uphill, by about half of its enthalpy's mean size, so a lack of growth, or etching, may be false even where they agree.", "doubt": "The precursor's carbon has no sink in the model's main runs, so any that stays shuts the face, and limits the growth by assumption. A lack of deposition by the precursor alone, or a window's upper end, is therefore no sign that it's stable. In the other limit, if its carbon can also become graphite with no barrier, which may be too easy, the precursor alone first goes on depositing at 350 °C in rev-vdW-DF2. Only bare C atoms and chains become graphite, so any other fragments can jam the face, and delay that by over 100 K. RuO2 leaves as fast as its vapour pressure in the model allows at 500 °C in RPBE. That rate is an upper bound, and the pressure can be several powers of ten off, so any etching, onset or end of growth there is unsure. At 300 °C in optB88-vdW the cycles don't settle, but swing, and their mean is given. Such swings need the model's uniform layer, and may not be real. Up to 400 °C the film is etched as RuO4 in only some functionals (350 to 400 °C in RPBE), so that may be their error. Whether rev-vdW-DF2 has a window rests on which adsorbates are assumed to crowd each other.", "rev-vdW-DF2": {"outcomes": {"50 to 125 °C": "no growth of Ru, with solid RuO2 favoured", "150 to 175 °C": "no growth of Ru", "200 to 650 °C": "self-limited growth"}, "°C": [100, 150, 200, 250, 300, 350, 400], "Ru in a cycle": [0, 0, 0.23, 1.2, 1.2, 1.2, 1.2], "Ru from the precursor alone, with no sink for its carbon": [0, 0, 0, 0, 0, 0, 0], "Ru from the precursor alone, if its residues can form solids, and its carbon graphite, with no barrier": [0.02, 0, 0, 0, 0, 2.2, 2.2], "C left in broken ligands by its first dose": [15, 17, 17, 18, 18, 18, 18], "at_175_°C_where_the_cycles_give_no_growth": {"left_on_each_nm2": {"O*": 8.6, "CCHCHC*": 4.2, "C*": 0.14, "H*": 0.085}, "most_limiting_step": "CCHCHC* → CHCHC* + C*, in the dose and purge of O2. Its barrier on the bare face is 1.30 eV. Made ten times faster both ways, it raises the growth a few cycles later from 0.037 to 1.1, the most of 40 tried that pile up no residue. Over the last 20 of 200 more cycles the mean growth is 1.1 with that haste, and 0.037 without."}}, "r²SCAN+rVV10": {"outcomes": {"50 to 175 °C": "no growth of Ru, with solid RuO2 favoured", "200 to 650 °C": "self-limited growth"}, "°C": [100, 150, 200, 250, 300, 350, 400], "Ru in a cycle": [0, 0, 0.15, 1.2, 1.2, 1.2, 1.2], "Ru from the precursor alone, with no sink for its carbon": [0, 0, 0, 0, 0, 0, 0], "Ru from the precursor alone, if its residues can form solids, and its carbon graphite, with no barrier": [0.0094, 0, 0, 0, 0, 0, 2.2], "C left in broken ligands by its first dose": [15, 17, 17, 17, 18, 18, 18], "at_175_°C_where_the_cycles_give_no_growth": {"left_on_each_nm2": {"O*": 14, "CCHCHC*": 3.7, "H*": 3.1, "RuO(cod)*": 0.39}, "most_limiting_step": "The face is still slowly filling with C, of which the doses remove less than they bring."}}, "optB88-vdW": {"outcomes": {"50 to 150 °C": "no growth of Ru, with solid RuO2 favoured", "175 °C": "no growth of Ru", "200 to 225 °C": "self-limited growth", "250 to 275 °C": "no growth of Ru, with solid C favoured", "300 to 650 °C": "self-limited growth"}, "°C": [100, 150, 200, 250, 300, 350, 400], "Ru in a cycle": [0, 0, 0.33, 0, 0.74, 1.2, 1.2], "Ru from the precursor alone, with no sink for its carbon": [0, 0, 0, 0, 0, 0, 0], "Ru from the precursor alone, if its residues can form solids, and its carbon graphite, with no barrier": [0, 0, 0, 0, 0, 2.2, 2.3], "where_the_layer_swings_from_cycle_to_cycle_so_that_the_last_ones'_mean_is_given": "300 °C", "C left in broken ligands by its first dose": [16, 17, 17, 18, 18, 18, 18], "at_175_°C_where_the_cycles_give_no_growth": {"left_on_each_nm2": {"O*": 10, "CCHCHC*": 4.0, "C*": 0.17, "RuO(cod)*": 0.074}, "most_limiting_step": "CCHCHC* → CHCHC* + C*, in the dose and purge of O2. Its barrier on the bare face is 1.33 eV. Made ten times faster both ways, it raises the growth a few cycles later from 0.048 to 0.28, the most of 41 tried that pile up no residue. Over the last 20 of 200 more cycles the mean growth is 0.28 with that haste, and 0.048 without."}}, "RPBE": {"outcomes": {"50 to 150 °C": "no growth of Ru, with solid RuO2 favoured", "175 to 325 °C": "no growth of Ru", "350 to 650 °C": "etching"}, "°C": [100, 150, 200, 250, 300, 350, 400], "Ru in a cycle": [0, 0, 0, 0, 0, -0.17, -1.1], "Ru from the precursor alone, with no sink for its carbon": [0, 0, 0, 0, 0, 0, 0], "Ru from the precursor alone, if its residues can form solids, and its carbon graphite, with no barrier": [0, 0, 0, 0, 0, 0, 0], "C left in broken ligands by its first dose": [0, 0, 0, 0, 0, 0, 0], "at_325_°C_where_the_cycles_give_no_growth": {"left_on_each_nm2": {"O*": 3.6}}}, "rev-vdW-DF2, if every adsorbate crowds every other": {"50 to 150 °C": "no growth of Ru, with solid RuO2 favoured", "175 to 425 °C": "no growth of Ru, with solid C favoured", "450 to 625 °C": "self-limited growth, with solid C favoured", "650 °C": "self-limited growth"}}, "one_simulated_cycle": {"about": "Cycle 3 of rev-vdW-DF2's simulation at 300 °C, on each nm². Only the largest amounts are given.", "doses": [{"dose": "Ru(CH2CHCH2)2(cod)", "gases_given_off_less_taken_up": {"H2(g)": 9.4, "Ru(CH2CHCH2)2(cod)(g)": -1.2}, "left_after_its_purge": {"CCHCHC*": 4.3, "O*": 3.7, "CCHCHCC*": 0.06}}, {"dose": "O2", "gases_given_off_less_taken_up": {"O2(g)": -24, "CO2(g)": 18, "H2(g)": 3.9, "H2O(g)": 0.43}, "left_after_its_purge": {"O*": 16}}, {"dose": "H2", "gases_given_off_less_taken_up": {"H2(g)": -12, "H2O(g)": 12}, "left_after_its_purge": {"O*": 3.7}}]}, "simulated_window_up_to_400_°C": {"rev-vdW-DF2": "200 to 400 °C", "r²SCAN+rVV10": "200 to 400 °C", "optB88-vdW": "200 to 225 and 300 to 400 °C", "RPBE": "none", "agreement": "The functionals disagree on whether there is one.", "rev-vdW-DF2, if every adsorbate crowds every other": "none", "what the precursor's own deposition leaves of each window if its carbon can also become graphite with no barrier": {"rev-vdW-DF2": "200 to 325 °C", "r²SCAN+rVV10": "200 to 350 °C", "optB88-vdW": "200 to 225 and 300 °C"}, "caveat": "Within rev-vdW-DF2's window, a long dose of the precursor by itself favours solid C. It might go on decomposing on that solid, which the model can't show, so a real window may end far lower.", "solids_within_a_cycle": "At 300 °C rev-vdW-DF2 favours solid C after Ru(CH2CHCH2)2(cod), by 0.76 eV an atom; and RuO2 after O2, by 0.68 eV an atom. The model keeps such atoms on top, for another dose to remove, so a real film may be less pure, or that solid."}}